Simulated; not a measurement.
{"formula": "Ta3Se4", "space_group": "P6_3/m", "property": "Raman spectrum", "method": {"name": "harmonic modes at Γ, from force constants by perturbation theory in r²SCAN", "program": "The DFT code, with our own scripts for the modes and their symmetries", "known_error": "In our tests on 8 metals, half of 23 measured Raman lines were met within 2.1%, but three were 13 to 15% off."}, "notes": ["Only a few kinds of bond are examined in naming a mode's motion, so it may also stretch others.", "The lines' areas aren't calculated.", "The k-points can move a metal's low modes far: in our tests a denser mesh raised one by half in one metal, and made a large imaginary one real in another.", "The values leave out spin–orbit coupling."], "caution": "Some of these results are doubtful; see the notes after them.", "values": {"lines_allowed_by_symmetry": 11, "strongest_line_cm-1": null, "strongest_line_percent_of_area": null, "strongest_line_efficiency_1e-9_per_cm_per_sr": null, "total_efficiency_1e-9_per_cm_per_sr": null, "lines": [{"frequency_cm-1": 93, "symmetry": "E2g", "kinetic_energy_and_motion": "Se 53%, Ta 47%"}, {"frequency_cm-1": 103, "symmetry": "E1g", "kinetic_energy_and_motion": "Ta 53%, Se 47%"}, {"frequency_cm-1": 115, "symmetry": "E2g", "kinetic_energy_and_motion": "Ta 62%, Se 38%"}, {"frequency_cm-1": 116, "symmetry": "Ag", "kinetic_energy_and_motion": "Se 60%, Ta 40%"}, {"frequency_cm-1": 157, "symmetry": "Ag", "kinetic_energy_and_motion": "Ta 60%, Se 40%"}, {"frequency_cm-1": 190, "symmetry": "E2g", "kinetic_energy_and_motion": "Se 63%, Ta 37%; stretches Ta–Se"}, {"frequency_cm-1": 193, "symmetry": "E1g", "kinetic_energy_and_motion": "Se 53%, Ta 47%"}, {"frequency_cm-1": 194, "symmetry": "Ag", "kinetic_energy_and_motion": "Ta 71%, Se 29%"}, {"frequency_cm-1": 215, "symmetry": "E2g", "kinetic_energy_and_motion": "Se 65%, Ta 35%; stretches Ta–Se"}, {"frequency_cm-1": 236, "symmetry": "E2g", "kinetic_energy_and_motion": "Se 81%, Ta 19%; stretches Ta–Se"}, {"frequency_cm-1": 237, "symmetry": "Ag", "kinetic_energy_and_motion": "Se 71%, Ta 29%; stretches Ta–Se"}], "optical_modes_by_where_symmetry_allows_them": {"Raman": "4Ag + 2E1g + 5E2g", "infrared": "2Au + 4E1u", "neither Raman nor infrared": "3Bg + 4Bu + 2E2u"}}, "structure": {"cell": {"a": 10.112, "c": 3.435}, "sites": [["Ta", "6h", 0.4865, 0.1038, 0.25], ["Se", "2c", "1/3", "2/3", 0.25], ["Se", "6h", 0.3415, 0.2779, 0.25]], "relaxed_in": "r²SCAN", "starting_structure": "a calculated one, made by putting other elements into a structure from the Materials Project or the Crystallography Open Database and relaxing it with the learned potential PET-OMat"}, "ground_state": {"method": "r²SCAN", "program": "dft", "energy_above_hull_meV_per_atom": 0, "magnetic_order": "none"}, "notes_on_the_results": {"notes": ["In r²SCAN the crystal has no gap, so any laser would be in resonance.", "A separate calculation of its harmonic spectrum, by frozen waves, found no imaginary mode at its own wavevectors."]}, "run_times": {"this_property": ["r²SCAN DFPT Γ-point phonons with their ground state (14 atoms, 350 k-points): 74 min on 16 vCPUs (Intel Xeon)."]}}